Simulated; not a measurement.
{"formula": "Hf4AgAu", "space_group": "P4/mmm", "property": "electric field gradients and quadrupole couplings", "method": {"name": "r²SCAN", "program": "dft", "known_error": "These runs use's own PAW data, which differ from the ground state's."}, "notes": ["The gradients are for atoms at rest. Vzz is the tensor's principal value of largest size. A coupling is the size of eQVzz/h, for the isotope's tabulated quadrupole moment Q (Stone, IAEA, INDC(NDS)-0833, 2021). A site's number counts its element's sites in the structure's order.", "Spin–orbit coupling is left out, which can move the gradients at and beside Hf and Au. In our tests it moved some heavy elements' by next to nothing, and Bi's in Bi₂Se₃ by over half."], "caution": "Some of these results are doubtful; see the notes after them.", "structure": {"cell": {"a": 3.218, "c": 11.811}, "sites": [["Hf", "2g", 0, 0, 0.3389], ["Hf", "2h", 0.5, 0.5, 0.1654], ["Ag", "1a", 0, 0, 0], ["Au", "1d", 0.5, 0.5, 0.5]], "relaxed_in": "r²SCAN", "starting_structure": "a calculated one from the Alexandria database"}, "values": {"sites": {"Hf1": {"Vzz_1e21_V_per_m2": 2.68, "asymmetry": 0.0, "isotope": "177Hf", "quadrupole_coupling_size_MHz": 219, "highest_NQR_line_MHz": 46.8}, "Hf2": {"Vzz_1e21_V_per_m2": 3.85, "asymmetry": 0.0, "isotope": "177Hf", "quadrupole_coupling_size_MHz": 313, "highest_NQR_line_MHz": 67.2}, "Ag": {"Vzz_1e21_V_per_m2": -7.31, "asymmetry": 0.0}, "Au": {"Vzz_1e21_V_per_m2": -22.7, "asymmetry": 0.0, "Vzz_axis": "along c", "isotope": "197Au", "quadrupole_coupling_size_MHz": 300, "highest_NQR_line_MHz": 150}}}, "ground_state": {"method": "r²SCAN", "program": "dft", "energy_above_hull_meV_per_atom": 0, "magnetic_order": "none"}, "notes_on_the_results": {"notes": ["By Löwdin's projections in the DFT code, Au's d orbitals hold 9.54 electrons, and dxy + dx²−y² − (dxz + dyz)/2 − dz² is 0.00, with z along the axis of Vzz. These counts move charge from anions to cations, so they compare only between sites with like neighbours, and to about 0.03 electron. A positive imbalance makes Vzz more positive, but uneven p orbitals, which aren't counted, often outweigh it.", "The gradient at Au is less sure than the known error says. Those of linear gold(I) were 11 to 38% too small, and those of square-planar gold(III) up to 1.9 mm/s off, most of all where the measured one is near zero.", "At Hf1, Hf2 and Ag, a coarser mesh of k-points may change the gradient by up to a quarter, or by 0.04 × 10²¹ V/m² where it is small."]}, "run_times": {"this_property": ["r²SCAN single point with electric field gradients (6 atoms, 3,240 k-points): 3.2 min on 4 vCPUs (Intel Xeon).", "r²SCAN single point with electric field gradients on a coarser k-mesh as a check (6 atoms, 1,536 k-points): 1.7 min on 4 vCPUs (Intel Xeon).", "r²SCAN single point (6 atoms, 726 k-points): 27 s on 4 vCPUs (AMD EPYC).", "Together these used 21 vCPU-minutes."]}}